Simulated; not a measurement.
{"material": "amorphous SiO₂/largely crystalline HfO₂ with an oxide layer of 75% Be and 25% Th", "family": "dipole layers between amorphous silica and largely crystalline hafnia", "design": {"dopant": "Be", "codopant": "Th", "share": 25}, "added_cations_1e14_per_cm2": {"Be": 5.44, "Th": 1.81}, "method": "Learned potentials made this structure. NEP89 quenched the two films, and PET-MAD relaxed them, and then, with every mass set to 25 u, melted the middle of the stack at 5000 K, held it at 3200 K for 4.5 ps, cooled it to 1400 K in 9 ps and then to 100 K, and relaxed it. r²SCAN at 500 eV (PAW, Γ point, dipole correction) then relaxed it for up to 12 steps, towards 0.12 eV/Å. Atoms tagged 0 stayed where the potentials put them, and those tagged 2 moved as one body. The undoped stacks' and crystalline oxides' values were calculated beforehand in the DFT code, with the same PAW files. A threshold shift is the vacuum step of a blank, which is the same stack with a layer of HfO₂, less this stack's.", "check_against_measurements": "This method missed its check: for six elements, differences between mean shifts were 0.32 V off, where 0.25 was allowed and predicting no change gives 0.44. That supports a large change's direction, and not its size. The other quantities are unchecked. No measured shift was compared for Be. No measured shift was compared for Th.", "limits": "There is no silicon channel, gate metal or fixed charge, and the layer was put at the interface by hand. The potentials have no explicit long-range electrostatics. PET-MAD's energies favour large dipoles more than r²SCAN's do, so it probably exaggerates differences between layers. The slab's free faces can set its gap. The melt's height is fixed by an assumed volume for each oxide, which the added thickness mostly repeats.", "note": "This is one small glass. Its step scatters from glass to glass by 0.6 to 1.2 V, depending on the layer, so only the mean of many is a prediction. A state's shares are as the DFT code divides it among the atoms, and another division would give other shares.", "zero_of_the_shifts": "The blank only adds HfO₂ to HfO₂, which should shift nothing, yet its vacuum step lies 0.26 ± 0.05 V from that of the stack with no layer, for an unknown cause. So the zero of these shifts is unsure by about that much, and those from the blank were mostly more negative than the measured ones. This layer's mean shift is negative from the blank and positive from the stack with no layer, so the calculation doesn't show which way it moves a threshold.", "threshold_shift_of_all_cells_V": {"mean": -0.109, "standard_error": 0.065, "cells": 127, "mean_from_the_stack_with_no_layer": 0.157}, "r2SCAN": {"vacuum_step_hafnia_less_silica_eV": -1.15, "slab_gap_eV": 4.15, "highest_filled_state_shares": {"O": 0.95, "Si": 0.0, "Hf": 0.05, "Th": 0.0, "Be": 0.0}, "lowest_empty_state_shares": {"O": 0.39, "Si": 0.02, "Hf": 0.07, "Th": 0.5, "Be": 0.02}, "threshold_shift_V": -0.264, "largest_force_left_eV_per_angstrom": 0.097, "dopants": {"Be": {"effective_coordination_number": 3.04, "oxygen_bond_angstrom": 1.556, "share_of_its_oxygens_on_Si": 0.42, "share_of_its_oxygens_on_Hf": 0.63}, "Th": {"effective_coordination_number": 5.58, "oxygen_bond_angstrom": 2.326, "share_of_its_oxygens_on_Si": 0.69, "share_of_its_oxygens_on_Hf": 0.46}}, "Si_O_Si_bridges": 41, "oxygens_on_one_Si": 14, "O_O_bonds": 0}, "structure_from_the_learned_potentials": {"cell_angstrom": [10.5, 10.5, 28.0], "elements": "O O O O O Si Si O Si Si Si O Si Si O O O Si O Si Si O O Si Si Si O O O O O Si O O O O O O O O Si O O O Si O O O O O O O O Si O O O Si Si O Si Si Si O Si O Si O O O O O Hf O O O Hf O Hf O O O O O O O Hf O O O Hf Hf O O O O Hf O O O O O O Hf Hf O Hf O Hf O O Hf O O Hf Hf O O Hf O Hf O Hf O Hf O Hf O O Hf O Hf O O Hf O O O O O O O Hf Hf O Th Be Be Be O O Be O O Th O Be O O Be O O", "tags": "101011000000111100101101001100010011001110100001010111001011010010110110211222221212112212212221212111111112222111222112211211122212121221211211111111111111111111", "positions_angstrom": [[8.268, 9.795, 12.214], [6.463, 9.793, 5.27], [6.578, 5.87, 12.979], [7.145, 3.904, 5.651], [3.586, 4.272, 12.488], [9.304, 0.839, 9.008], [5.062, 9.721, 6.108], [4.737, 3.018, 6.194], [2.286, 0.317, 6.188], [1.471, 7.931, 7.457], [6.609, 5.971, 8.543], [3.157, 4.156, 7.924], [3.184, 5.646, 11.698], [10.236, 4.855, 13.919], [1.193, 8.142, 9.058], [8.713, 5.186, 14.471], [5.326, 6.929, 8.169], [5.747, 4.28, 6.386], [9.834, 7.538, 10.885], [3.699, 2.698, 7.384], [0.24, 8.729, 10.232], [2.411, 2.798, 9.996], [3.79, 0.089, 5.552], [4.506, 2.933, 12.724], [8.681, 3.822, 6.219], [6.807, 9.943, 8.537], [9.838, 9.988, 9.738], [3.026, 0.444, 10.65], [4.597, 8.189, 5.998], [6.177, 4.528, 7.937], [0.676, 4.201, 8.563], [3.716, 1.836, 10.071], [8.748, 3.639, 7.839], [8.982, 10.395, 5.331], [10.121, 5.758, 12.536], [6.786, 5.77, 10.131], [1.889, 9.407, 6.899], [8.011, 6.479, 7.823], [9.74, 2.208, 9.759], [7.674, 0.786, 8.922], [2.144, 4.19, 9.2], [4.516, 2.015, 8.603], [3.788, 1.987, 13.834], [9.978, 0.842, 7.547], [9.97, 1.032, 5.931], [5.452, 10.163, 7.647], [8.366, 7.775, 5.508], [1.421, 1.011, 12.946], [2.732, 6.909, 7.204], [1.146, 9.306, 11.464], [0.962, 0.732, 5.324], [6.964, 8.123, 14.437], [4.72, 2.259, 11.251], [2.141, 10.468, 11.941], [9.45, 2.54, 5.572], [2.49, 1.681, 7.061], [7.002, 7.748, 11.67], [7.912, 9.303, 5.849], [6.875, 9.358, 11.521], [6.447, 9.378, 9.974], [9.066, 6.73, 6.563], [6.144, 6.344, 11.486], [4.341, 6.862, 6.859], [4.889, 5.607, 5.954], [4.667, 9.264, 13.493], [9.337, 5.275, 5.881], [9.717, 3.733, 9.138], [5.61, 9.884, 12.356], [0.046, 7.358, 6.893], [2.376, 5.365, 10.294], [9.369, 4.825, 10.223], [7.828, 9.237, 7.483], [9.586, 9.469, 21.19], [1.744, 2.628, 18.32], [1.537, 5.498, 18.018], [0.198, 0.719, 20.91], [6.917, 7.718, 22.281], [5.766, 2.469, 22.72], [4.326, 2.467, 21.201], [2.958, 9.46, 22.663], [6.955, 2.632, 18.569], [0.514, 5.969, 22.726], [0.705, 5.723, 14.883], [5.766, 5.972, 22.72], [7.223, 5.771, 17.922], [1.168, 1.759, 15.387], [6.918, 4.219, 22.286], [2.956, 5.963, 22.674], [8.936, 9.497, 19.066], [0.199, 4.217, 20.914], [9.583, 2.469, 21.193], [8.342, 4.194, 18.492], [2.92, 0.717, 20.715], [5.446, 4.217, 20.904], [2.957, 2.459, 22.679], [1.101, 0.143, 17.755], [9.584, 5.969, 21.189], [9.244, 0.745, 16.925], [0.514, 2.466, 22.73], [1.713, 9.37, 15.435], [9.478, 2.336, 19.054], [0.021, 3.336, 13.618], [4.175, 9.769, 18.959], [0.17, 2.227, 17.175], [6.875, 4.34, 14.581], [5.85, 5.842, 15.388], [2.852, 0.632, 14.973], [5.447, 7.715, 20.895], [4.329, 5.965, 21.2], [2.924, 7.705, 20.714], [8.205, 2.472, 22.658], [10.397, 9.475, 16.5], [4.16, 2.377, 19.08], [4.382, 4.206, 17.152], [1.666, 7.714, 22.299], [1.664, 4.214, 22.306], [8.174, 4.219, 20.701], [4.276, 5.854, 19.097], [8.298, 7.661, 18.364], [8.174, 0.723, 20.701], [6.914, 0.719, 22.284], [3.715, 7.133, 16.457], [2.812, 0.763, 18.606], [8.205, 9.469, 22.651], [2.92, 4.334, 18.618], [6.333, 0.213, 17.557], [8.098, 0.832, 18.614], [2.921, 4.206, 20.722], [0.515, 9.466, 22.727], [4.331, 9.465, 21.192], [10.438, 7.717, 17.465], [1.666, 0.715, 22.302], [3.713, 1.164, 16.742], [0.202, 7.719, 20.905], [5.331, 2.425, 17.314], [5.766, 9.469, 22.713], [8.206, 5.973, 22.653], [9.709, 9.289, 14.353], [8.176, 7.717, 20.698], [6.173, 8.124, 17.923], [9.516, 5.974, 19.012], [5.444, 0.719, 20.899], [6.872, 9.746, 15.694], [5.22, 6.28, 17.39], [7.704, 0.487, 14.555], [8.834, 7.514, 13.28], [8.694, 10.317, 13.657], [5.901, 6.929, 14.228], [5.462, 9.472, 18.225], [3.139, 9.758, 13.107], [8.366, 8.736, 16.62], [0.343, 6.369, 18.134], [6.61, 2.992, 15.951], [4.586, 7.675, 13.724], [2.379, 7.187, 14.822], [9.521, 3.818, 16.966], [9.954, 5.947, 10.993], [5.984, 3.299, 13.196], [4.841, 9.977, 14.954], [0.816, 2.116, 13.863], [4.569, 6.401, 11.252], [2.342, 6.567, 12.677]]}, "structure_after_r2SCAN": {"cell_angstrom": [10.5, 10.5, 28.0], "elements": "O O O O O Si Si O Si Si Si O Si Si O O O Si O Si Si O O Si Si Si O O O O O Si O O O O O O O O Si O O O Si O O O O O O O O Si O O O Si Si O Si Si Si O Si O Si O O O O O Hf O O O Hf O Hf O O O O O O O Hf O O O Hf Hf O O O O Hf O O O O O O Hf Hf O Hf O Hf O O Hf O O Hf Hf O O Hf O Hf O Hf O Hf O Hf O O Hf O Hf O O Hf O O O O O O O Hf Hf O Th Be Be Be O O Be O O Th O Be O O Be O O", "tags": "101011000000111100101101001100010011001110100001010111001011010010110110211222221212112212212221212111111112222111222112211211122212121221211211111111111111111111", "positions_angstrom": [[8.306, 9.803, 12.162], [6.463, 9.793, 5.27], [6.614, 5.865, 12.929], [7.145, 3.904, 5.651], [3.642, 4.296, 12.451], [9.304, 0.838, 9.008], [5.062, 9.721, 6.108], [4.737, 3.018, 6.194], [2.286, 0.317, 6.188], [1.471, 7.931, 7.457], [6.609, 5.971, 8.543], [3.157, 4.156, 7.924], [3.21, 5.667, 11.674], [10.308, 4.847, 13.87], [1.213, 8.146, 9.052], [8.782, 5.223, 14.404], [5.326, 6.929, 8.169], [5.747, 4.28, 6.386], [9.846, 7.523, 10.836], [3.699, 2.698, 7.384], [0.246, 8.727, 10.213], [2.413, 2.794, 9.996], [3.79, 0.089, 5.552], [4.546, 2.944, 12.682], [8.681, 3.822, 6.219], [6.807, 9.943, 8.537], [9.838, 9.979, 9.721], [3.038, 0.419, 10.597], [4.597, 8.189, 5.998], [6.177, 4.528, 7.937], [0.676, 4.201, 8.563], [3.714, 1.826, 10.056], [8.748, 3.639, 7.839], [8.982, 10.395, 5.331], [10.22, 5.75, 12.49], [6.811, 5.772, 10.122], [1.889, 9.407, 6.899], [8.011, 6.479, 7.823], [9.742, 2.205, 9.757], [7.673, 0.785, 8.928], [2.144, 4.184, 9.201], [4.516, 2.015, 8.603], [3.821, 2.007, 13.788], [9.978, 0.842, 7.547], [9.97, 1.032, 5.931], [5.452, 10.163, 7.647], [8.366, 7.775, 5.508], [1.457, 1.027, 12.871], [2.732, 6.909, 7.204], [1.16, 9.296, 11.437], [0.962, 0.732, 5.324], [7.008, 8.086, 14.432], [4.728, 2.246, 11.222], [2.164, 10.458, 11.898], [9.45, 2.54, 5.572], [2.49, 1.681, 7.061], [7.014, 7.76, 11.657], [7.912, 9.303, 5.849], [6.907, 9.369, 11.494], [6.449, 9.352, 9.956], [9.066, 6.73, 6.563], [6.158, 6.364, 11.459], [4.341, 6.862, 6.859], [4.889, 5.607, 5.954], [4.692, 9.254, 13.445], [9.337, 5.275, 5.881], [9.718, 3.729, 9.138], [5.648, 9.892, 12.333], [0.046, 7.358, 6.893], [2.388, 5.367, 10.283], [9.366, 4.827, 10.213], [7.828, 9.237, 7.483], [9.691, 9.511, 21.095], [1.849, 2.657, 18.245], [1.648, 5.528, 17.894], [0.304, 0.762, 20.816], [7.023, 7.761, 22.186], [5.871, 2.511, 22.625], [4.432, 2.51, 21.106], [3.063, 9.503, 22.568], [7.068, 2.674, 18.473], [0.619, 6.012, 22.631], [0.798, 5.669, 14.845], [5.872, 6.015, 22.625], [7.337, 5.812, 17.823], [1.245, 1.784, 15.318], [7.023, 4.262, 22.191], [3.062, 6.006, 22.579], [9.078, 9.538, 18.965], [0.305, 4.26, 20.819], [9.688, 2.512, 21.098], [8.447, 4.239, 18.401], [3.026, 0.76, 20.62], [5.552, 4.26, 20.81], [3.063, 2.502, 22.584], [1.208, 0.169, 17.677], [9.69, 6.012, 21.094], [9.351, 0.802, 16.842], [0.62, 2.509, 22.635], [1.78, 9.376, 15.36], [9.585, 2.38, 18.963], [0.026, 3.315, 13.568], [4.284, 9.806, 18.88], [0.269, 2.281, 17.099], [6.953, 4.333, 14.496], [5.902, 5.801, 15.317], [2.916, 0.641, 14.927], [5.553, 7.758, 20.8], [4.434, 6.008, 21.105], [3.029, 7.748, 20.62], [8.31, 2.515, 22.563], [10.484, 9.518, 16.436], [4.268, 2.418, 18.995], [4.472, 4.229, 17.065], [1.771, 7.757, 22.205], [1.77, 4.256, 22.211], [8.279, 4.261, 20.606], [4.379, 5.878, 19.008], [8.404, 7.702, 18.273], [8.279, 0.766, 20.606], [7.02, 0.762, 22.189], [3.866, 7.235, 16.414], [2.91, 0.794, 18.521], [8.31, 9.512, 22.556], [3.022, 4.367, 18.528], [6.422, 0.25, 17.488], [8.206, 0.874, 18.517], [3.027, 4.249, 20.627], [0.62, 9.509, 22.632], [4.436, 9.508, 21.097], [10.538, 7.718, 17.317], [1.772, 0.758, 22.207], [3.812, 1.191, 16.668], [0.307, 7.762, 20.811], [5.432, 2.453, 17.24], [5.872, 9.511, 22.619], [8.311, 6.015, 22.558], [9.776, 9.278, 14.273], [8.281, 7.759, 20.604], [6.286, 8.165, 17.843], [9.639, 6.008, 18.914], [5.55, 0.762, 20.804], [6.913, 9.736, 15.642], [5.328, 6.3, 17.311], [7.752, 0.461, 14.5], [8.864, 7.5, 13.238], [8.751, 10.302, 13.599], [5.945, 6.909, 14.183], [5.556, 9.504, 18.136], [3.176, 9.758, 13.048], [8.456, 8.804, 16.558], [0.435, 6.382, 18.006], [6.717, 3.006, 15.877], [4.636, 7.666, 13.67], [2.447, 7.18, 14.827], [9.626, 3.867, 16.875], [9.986, 5.942, 10.968], [6.033, 3.288, 13.14], [4.88, 9.965, 14.899], [0.865, 2.115, 13.804], [4.587, 6.429, 11.208], [2.378, 6.591, 12.662]]}, "run_times": ["melt and quench of 2 cells with the learned potential PET-MAD, 64 runs (162 atoms): 2,350 to 7,315 s each on 4 vCPUs (AMD EPYC, Intel Xeon).", "r²SCAN relaxation, 128 runs (162 atoms): 141 to 1,270 s each on 16 vCPUs (AMD EPYC, Intel Xeon).", "HSE06 single point, 4 runs (162 atoms): 645 to 1,052 s each on 16 vCPUs (AMD EPYC, Intel Xeon)."]}